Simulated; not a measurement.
{"formula": "SiO2", "space_group": "P6_322", "property": "dielectric response", "method": {"name": "r²SCAN perturbation theory, at 0 K", "program": "dft", "known_error": "In our tests against measurements, in r²SCAN, electronic permittivities of main-group and closed-shell compounds were typically 4% too high (65 crystals)."}, "notes": ["The indices and the reflectance, at normal incidence, hold well below the gap and above the vibrations, and the polarisability is by Clausius and Mossotti's relation. A single permittivity is a mean over directions, and the single index and the reflectance follow from the mean electronic permittivity. The principal indices are listed lowest first, and the birefringence is their spread.", "Tensors have x along a and y in the plane of a and b, and a Born tensor is that of the atom at its site's listed position, with a row for each direction of the field. An element's sites are numbered in the structure's order.", "The listed frequencies are harmonic, at Γ and transverse, with each degenerate set given once, and a negative one is imaginary. Stability away from Γ wasn't calculated.", "The remaining notes are on the crystal's structure and ground state.", "The gap in r²SCAN is typically 20 to 30% too narrow, by our tests."], "caution": "Some of these results are doubtful; see the notes after them.", "values": {"static_permittivity": null, "electronic_permittivity": 2.09, "ionic_permittivity": null, "refractive_index": 1.45, "principal_refractive_indices": [1.444, 1.444, 1.448], "birefringence": 0.004, "reflectance_below_the_gap": 0.033, "electronic_polarisability_Å3_per_formula_unit": 2.99, "static_permittivity_tensor": null, "electronic_permittivity_tensor": [[2.08, 0, 0], [0, 2.08, 0], [0, 0, 2.1]], "born_charges_e": [{"site": "Si", "mean": 3.38, "tensor": [[3.34, 0.28, 0], [-0.28, 3.34, 0], [0, 0, 3.47]]}, {"site": "O1", "mean": -1.74, "tensor": [[-1.02, 0, 0], [0, -1.02, 0], [0, 0, -3.19]]}, {"site": "O2", "mean": -1.67, "tensor": [[-1.08, 0, 0], [0, -2.69, 0.58], [0, 0.62, -1.25]]}], "infrared_active_frequencies_cm-1": [-11, 383, 442, 460, 775, 1097, 1110, 1176], "permittivity_that_each_adds": null, "other_optical_frequencies_cm-1": [-23, 256, 266, 292, 304, 346, 459, 479, 702, 766, 777, 1096, 1198, 1269], "highest_polar_longitudinal_frequency_cm-1": 1290}, "measured": ["Measured on SiO2 (amorphous): electronic permittivity 2.13.", "Measured on SiO2 (amorphous): electronic permittivity 2.13 (293 K, square of refractive index).", "Measured on SiO2 (α-quartz, P3121): electronic permittivity 2.4.", "Measured on SiO2 (rutile (stishovite), P42/mnm): highest zone-centre phonon 967 cm⁻¹ (Raman scattering).", "Measured on SiO2 (amorphous, fused silica): refractive index 1.484 (at 313.2 nm).", "Measured on SiO2 (amorphous): refractive index 1.46 (glass).", "Measured on SiO2 (quartz, P3121): refractive index 1.553 (at 589.3 nm, 293 K).", "Measured on SiO2 (quartz, P3121): size of the birefringence 0.009 (approximate value).", "Measured on SiO2 (quartz (amethyst), P3121): size of the birefringence 0.009 (single crystal)."], "structure": {"cell": {"a": 5.035, "c": 8.565}, "sites": [["Si", "4f", "1/3", "2/3", 0.063], ["O", "2c", "1/3", "2/3", 0.25], ["O", "6g", 0.4129, 0, 0]], "relaxed_in": "r²SCAN", "starting_structure": "a calculated one from the Materials Project"}, "ground_state": {"method": "r²SCAN", "program": "dft", "energy_above_hull_meV_per_atom": 13, "magnetic_order": "none"}, "notes_on_the_results": {"notes": ["The static permittivity is too unsure to count as a result. A polar vibration, at 11i cm⁻¹, is too near zero to tell whether the crystal would distort, since for such a vibration a real frequency under 32 cm⁻¹ can't be told from an imaginary one. From the electrons and the real vibrations alone, the static permittivity would be 3.63 in the plane of a and b and 3.79 along c, with a mean of 3.68.", "The lowest optical vibration's kinetic energy is 68% O and 32% Si, and the highest one's 78% O and 22% Si.", "By site, the lowest vibration's kinetic energy is 66% O2 and 32% Si.", "The remaining notes are on the crystal's structure and ground state.", "The crystal lies 13 meV per atom above another structure of this formula, a measured one (COD 9005017) in space group P3_221."]}, "run_times": {"this_property": ["r²SCAN DFPT Γ-point phonons, permittivity and Born charges with their ground state (12 atoms, 75 k-points, 75-point k-mesh for the density and further k-points of its own for the field's response): 22 s on 16 vCPUs (AMD EPYC)."]}}